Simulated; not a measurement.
{"formula": "Rb2NdSmS4", "space_group": "P2/m", "property": "effective masses", "method": {"name": "r²SCAN+rVV10 without spin–orbit coupling or phonons, as the bare bands' conductivity masses, averaged over each edge's carriers at 300 K", "program": "Our DFT code and BoltzTraP2 26.3.1", "known_error": "We have no test with 4f electrons in the core, and in our tests against HSE06 with spin–orbit coupling, r²SCAN's mean masses were 8% off for the electrons of 12 semiconductors and 13% off for the holes of nine, which were mostly too light."}, "notes": ["A carrier's mass is the harmonic mean over directions.", "The distance to the next band is the least at one k-point, among the states within 0.1 eV of the edge.", "Real 4f levels, which are left out, can lie within the gap, and then take the place of a band edge.", "Coordinates of k are in the reciprocal axes of the conventional cell.", "The remaining notes are on the crystal's structure and ground state.", "Nd and Sm are calculated as trivalent, with their 4f electrons held in the core, so those moments and levels are left out. Their PAW files are pslibrary's, regenerated with an added f projector that was set by agreement with VASP.", "Sm's empty 4f level may really lie below the conduction band, and narrow the gap.", "The gap in r²SCAN+rVV10 is usually too narrow, unless a real 4f level lies inside it."], "values": {"electron_mass_mₑ": 0.57, "electron_masses_by_direction_mₑ": {"at 4° from the normal to the ab plane": 0.72, "across that direction": 0.52}, "electron_density_of_states_mass_mₑ": 1.2, "effective_density_of_conduction_states_at_300_K_per_cm3": 3.2e+19, "conduction_bottom_at": "zone-boundary point k = (0.5, 0.5, −0.5)", "distance_to_the_next_conduction_band_eV": 0.01, "hole_mass_mₑ": 0.92, "hole_masses_by_direction_mₑ": {"along a": 0.66, "along b": 0.67, "normal to the ab plane": 3.9}, "hole_density_of_states_mass_mₑ": 1.8, "effective_density_of_valence_states_at_300_K_per_cm3": 6e+19, "valence_top_at": "Γ", "distance_to_the_next_valence_band_eV": 0.0}, "structure": {"cell": {"a": 7.21, "b": 4.163, "c": 7.998, "beta": 107.49}, "sites": [["Rb", "1a", 0, 0, 0], ["Rb", "1e", 0.5, 0.5, 0], ["Nd", "1f", 0, 0.5, 0.5], ["Sm", "1g", 0.5, 0, 0.5], ["S", "2m", 0.2363, 0, 0.6995], ["S", "2n", 0.2703, 0.5, 0.3018]], "relaxed_in": "r²SCAN+rVV10", "starting_structure": "a calculated one from the Alexandria database"}, "ground_state": {"method": "r²SCAN+rVV10", "program": "our DFT code", "energy_above_hull_meV_per_atom": 1, "magnetic_order_without_4f_moments": "none"}, "notes_on_the_results": {"notes": ["The conduction band comes within 0.02 eV of its bottom at Γ too.", "Two bands meet at the valence top, to within 5 meV."]}, "run_times": {"this_property": ["Our DFT code, r²SCAN+rVV10 single point with band energies, 5 runs (8 atoms, 48 k-points): from 7 s (bands at 74 k-points) to 14 s (bands at 320 k-points) on 16 vCPUs (Intel Xeon), summing to 52 s.", "BoltzTraP2, band interpolation and Boltzmann transport (8 atoms, 7 bands, 581 irreducible k-points): 10 s on 4 vCPUs (AMD EPYC).", "Together these used 15 vCPU-minutes."]}}